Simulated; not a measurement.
{"formula": "PbCu2O2", "space_group": "C2/c", "property": "the gap in a hybrid whose exact exchange follows the crystal's screening at every distance", "method": {"name": "a range-separated dielectric-dependent hybrid, starting from the crystal as relaxed in r²SCAN", "program": "dft", "run_in": "DD-RSH-CAM with spin–orbit coupling", "in_general": "DD-RSH-CAM (Chen et al., 2018, Phys. Rev. Materials 2, 073803) has full exact exchange at short range, and at long range a share 1/ε∞, by r²SCAN. Elements beyond Ni bring spin–orbit coupling, except beside some lanthanides. Zero-point motion is omitted. On 37 semiconductors without O or Cu, at measured cells, its mean error was 0.16 eV, and plain HSE06's 0.22. Many oxides' gaps are 0.5 to 1 eV too wide. The DFT code gives the permittivity, the screening and the levels. Our own scripts fit the range, and find the band edges, taking levels between the k-mesh's points from a like hybrid of shorter range.", "caveats": ["In our tests DD-RSH-CAM gives Cu₂O its measured gap, but makes those of CuCl, CuBr and CuI 0.5 to 0.8 eV too wide."]}, "notes": ["The DFT code calculated the crystal as relaxed in r²SCAN, with no atom moved, and made its orbitals self-consistent in the dielectric-dependent hybrid DD-RSH-CAM. Here its share of exact exchange falls from 100% at short range to 12.5% at long range, and the rest is PBE's. The share is half way down when two electrons are 0.37 Å apart.", "In our tests DD-RSH-CAM gives Cu₂O its measured gap, but makes those of CuCl, CuBr and CuI 0.5 to 0.8 eV too wide."], "values": {"band_gap_by_DD-RSH-CAM_in_eV": 1.82, "excess_of_the_least_direct_gap_over_the_band_gap_by_DD-RSH-CAM_in_eV": 0.11, "electronic_permittivity_by_r²SCAN": 7.98, "inverse_range_of_the_screening_in_Å⁻¹": 1.3}, "structure": {"cell": {"a": 8.125, "b": 8.349, "c": 6.013, "beta": 132.51}, "sites": [["Pb", "4e", 0, 0.3769, 0.25], ["Cu", "4a", 0, 0, 0], ["Cu", "4c", 0.25, 0.25, 0], ["O", "8f", 0.1709, 0.1803, 0.2074]], "relaxed_in": "r²SCAN", "starting_structure": "a measured one from the Crystallography Open Database"}, "notes_on_the_results": {"notes": ["The share at long range is the inverse of the electronic permittivity, which by perturbation theory in r²SCAN is 7.98, the mean of the principal values 7.56, 8.01 and 8.36.", "The inverse range, μ = 1.30 Å⁻¹, is fitted to the screening, as calculated at 612 wavevectors in the random-phase approximation on r²SCAN's bands.", "Band gap in DD-RSH-CAM, with spin–orbit coupling: 1.82 eV, indirect, from the zone-boundary point k = (0.5, 0.5, 0) to the zone-boundary point k = (0, 1, 0). The least direct gap is 1.93 eV, at the zone-boundary point k = (0, 1, 0). Without the coupling the band gap is 1.92 eV. The change that the coupling makes was found on a coarser k-mesh. Here k is in the reciprocal axes of the conventional cell."]}, "run_times": {"this_calculation": ["r²SCAN DFPT permittivity and Born charges with their ground state (10 atoms, 144 k-points, further k-points of its own for the field's response): 32 s on 16 vCPUs (AMD EPYC).", "RPA@r²SCAN dielectric matrix at one q-point with its ground state (10 atoms, 4 k-points, 627 empty bands, 150 eV screening cutoff): 7 s on 16 vCPUs (AMD EPYC).", "DD-RSH-CAM single point, 2 runs (10 atoms): 51 s (5×5×5 k-mesh) and 1.8 min (90 k-points) on 16 vCPUs (AMD EPYC).", "DD-RSH-CAM's screened stand-in single point with band energies, 2 runs (10 atoms): 2.4 min (90 k-points, bands at 6 k-points) and 4.0 min (5×5×5 k-mesh, bands at 7 k-points) on 16 vCPUs (AMD EPYC).", "DD-RSH-CAM+SOC single point (10 atoms, 90 k-points): 23 min on 16 vCPUs (AMD EPYC).", "DD-RSH-CAM's screened stand-in+SOC single point with band energies (10 atoms, 90 k-points, bands at 3 k-points): 6.2 min on 32 vCPUs (Intel Xeon).", "Together these used 12 vCPU-hours."]}}